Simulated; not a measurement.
{"formula": "Ti3Ni20B6", "space_group": "Fm-3m", "property": "plasma frequency and Fermi velocity", "method": {"name": "r²SCAN", "program": "The DFT code and BoltzTraP2 26.3.1", "known_error": "In our tests on 28 metals, its plasma frequencies missed the measured ones by 13% in the median and were mostly too high, most of all in the magnets Fe and FeSn, at 1.7 and 2.6 times the measured."}, "notes": ["BoltzTraP2 interpolated the bands from 1240 irreducible k-points. The sums over the Fermi surface are at 300 K, without spin–orbit coupling. The plasma frequency is Drude's, unscreened. All electrons are taken to have one mean free path λ, which isn't calculated. Correlations that make electrons heavier are left out."], "structure": {"cell": {"a": 10.429}, "sites": [["Ti", "4a", 0, 0, 0], ["Ti", "8c", 0.25, 0.25, 0.25], ["Ni", "32f", 0.3829, 0.3829, 0.3829], ["Ni", "48h", 0, 0.1709, 0.1709], ["B", "24e", 0.2681, 0, 0]], "relaxed_in": "r²SCAN", "starting_structure": "a calculated one from the Materials Project"}, "values": {"plasma_frequency_eV": 2.51, "rms_fermi_velocity_1e5_m_per_s": 1.78, "resistivity_times_mean_free_path_1e-16_ohm_m2": 15.3}, "ground_state": {"method": "r²SCAN", "program": "dft", "energy_above_hull_meV_per_atom": 0, "magnetic_order": "none"}, "notes_on_the_results": {"notes": ["On their own k-mesh, these sums have 0.75 states per eV and atom at the Fermi level."]}, "run_times": {"this_property": ["r²SCAN single point with band energies, 14 runs (29 atoms, 6×6×6 k-mesh): from 12 s (bands at 20 k-points) to 77 s (bands at 414 k-points) on 16 vCPUs (AMD EPYC), summing to 12 min.", "BoltzTraP2, band interpolation and Boltzmann transport, 6 runs (29 atoms): from 5 s (10 bands, 35 irreducible k-points) to 35 s (11 bands, 1,240 irreducible k-points) on 4 vCPUs, summing to 66 s.", "Together these used 3.2 vCPU-hours."]}}